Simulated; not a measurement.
{"series": "Hyperfine couplings: pairs of H in oxygen vacancies in amorphous Ga–Zn oxide (Ga:Zn = 1:1)", "what_changes": "the site", "about": "These values are gathered from the members' own records, and the series may have further members that aren't given here. A pair of members is compared in the methods that have both. The methods disagree on it if two put it in opposite orders, each by more than any stated margin, and it's otherwise too close to tell if one is within that margin. Signs are counted likewise. A percentage is null where the mean size is within the margin. Agreement between methods doesn't show that they're right.", "quantities": [{"quantity": "¹H's isotropic coupling at an H that isn't a hydroxyl's at charge +1 (with one electron trapped on metals), in MHz", "methods_and_checks": ["Plane-wave PAW DFT in VASP 6.6.1, with the potentials In_d, Ga_d_GW, Zn, O and H, at 450 eV, in a periodic amorphous cell of about 72 metal atoms, made self-consistent at the one k-point (¼, ¼, ¼). Each run begins with a rough one in PBEsol, which in a charged cell gives a BRMIX warning, as it starts from neutral atoms. Every run is a single point at a structure that r²SCAN relaxed in our DFT code, in a cell that a learned potential had quenched. A defect's structure is a minimum from a search about one site. It needn't be the lowest there, nor its charge the stable one. The cell has one defect for about 100 O, and a uniform background cancels any charge. Its O are matched to the perfect film's by the least movement, which also names any vacant site, and a distance from the defect is from the nearest of that site and its H. r²SCAN and LAK are meta-GGAs, and HSE06 is a screened hybrid. A hyperfine coupling, as ESR or ENDOR sees it, is between the cell's one unpaired electron and a nucleus, with the atoms at rest, scalar relativity and no spin–orbit coupling. It has an isotropic (Fermi contact) part and a dipolar one, and its principal values include both. The core's polarisation is included for O, and left out for the metals. The nuclear g-factors are 5.586 for ¹H, −0.758 for ¹⁷O, 1.231 for ¹¹⁵In, 1.344 for ⁶⁹Ga and 0.350 for ⁶⁷Zn, from PySCF's table. An atom's spin is that within its own sphere, so the atoms' spins add up to less than one, and H's small sphere holds only about 37% of a neutral H atom's. The spread is the share of the atoms over which the spin lies, by the participation ratio of their spins' sizes. The pattern's standard deviation is that in field of all the ESR lines together, resolved splittings included, from the couplings of all the cell's In, Ga and H, taken as those isotopes, over all directions, at a g of 2 and in a much greater field. It isn't one line's width, and where one nucleus gives most of it, ESR may see separate lines. In, Ga and Zn count as bonded to O within 2.65, 2.35 and 2.5 Å, and to H within 2.45, 2.2 and 2.25, and H to O within 1.3. Such a form is almost never the stable one, and many sites have none. Of about 2,100, 99% lay over the mean of the two neighbouring charges in HSE06, and a neutral H atom by 1.7 to 3.2 eV. In eight small radicals in r²SCAN, each element's largest principal values were on average within 3% of those of PySCF with all electrons. In another, whose spin lies in a p orbital of O, r²SCAN's isotropic part there was 50% too large, and HSE06's 4%. At a Zn with spin in its d shell, the core's term that is left out can exceed the isotropic coupling. In six defects' cells in r²SCAN, four k-points moved the largest isotropic coupling by at most 3%, though in three the gap closed, so a larger cell, which wasn't tried, might not hold the electron so. LAK's and HSE06's values are at r²SCAN's structure, and would differ at their own. No second code has repeated a film. Against the largest principal values at ten nuclei, of interstitial Zn in ZnSe, H in CaF₂, muonium in MgO and the radicals ZnH, GaO and InO, HSE06's median miss was 5%, with eight within 30%, which passes our bars of 15% and three quarters. r²SCAN's was 5%, and LAK's 6%. But the only Ga and In among them, in GaO and InO, were 46 and 68% too small in HSE06, 30 and 44% in r²SCAN, and 10 and 12% in LAK. We found no measured coupling of a vacancy, or in a film."]}, {"quantity": "¹H's isotropic coupling at an H that isn't a hydroxyl's at charge +1 (with a neutral H atom or a hole on O), in MHz", "methods_and_checks": ["Plane-wave PAW DFT in VASP 6.6.1, with the potentials In_d, Ga_d_GW, Zn, O and H, at 450 eV, in a periodic amorphous cell of about 72 metal atoms, made self-consistent at the one k-point (¼, ¼, ¼). Each run begins with a rough one in PBEsol, which in a charged cell gives a BRMIX warning, as it starts from neutral atoms. Every run is a single point at a structure that r²SCAN relaxed in our DFT code, in a cell that a learned potential had quenched. A defect's structure is a minimum from a search about one site. It needn't be the lowest there, nor its charge the stable one. The cell has one defect for about 100 O, and a uniform background cancels any charge. Its O are matched to the perfect film's by the least movement, which also names any vacant site, and a distance from the defect is from the nearest of that site and its H. r²SCAN and LAK are meta-GGAs, and HSE06 is a screened hybrid. A hyperfine coupling, as ESR or ENDOR sees it, is between the cell's one unpaired electron and a nucleus, with the atoms at rest, scalar relativity and no spin–orbit coupling. It has an isotropic (Fermi contact) part and a dipolar one, and its principal values include both. The core's polarisation is included for O, and left out for the metals. The nuclear g-factors are 5.586 for ¹H, −0.758 for ¹⁷O, 1.231 for ¹¹⁵In, 1.344 for ⁶⁹Ga and 0.350 for ⁶⁷Zn, from PySCF's table. An atom's spin is that within its own sphere, so the atoms' spins add up to less than one, and H's small sphere holds only about 37% of a neutral H atom's. The spread is the share of the atoms over which the spin lies, by the participation ratio of their spins' sizes. The pattern's standard deviation is that in field of all the ESR lines together, resolved splittings included, from the couplings of all the cell's In, Ga and H, taken as those isotopes, over all directions, at a g of 2 and in a much greater field. It isn't one line's width, and where one nucleus gives most of it, ESR may see separate lines. In, Ga and Zn count as bonded to O within 2.65, 2.35 and 2.5 Å, and to H within 2.45, 2.2 and 2.25, and H to O within 1.3. Such a form is almost never the stable one, and many sites have none. Of about 2,100, 99% lay over the mean of the two neighbouring charges in HSE06, and a neutral H atom by 1.7 to 3.2 eV. In eight small radicals in r²SCAN, each element's largest principal values were on average within 3% of those of PySCF with all electrons. In another, whose spin lies in a p orbital of O, r²SCAN's isotropic part there was 50% too large, and HSE06's 4%. At a Zn with spin in its d shell, the core's term that is left out can exceed the isotropic coupling. In six defects' cells in r²SCAN, four k-points moved the largest isotropic coupling by at most 3%, though in three the gap closed, so a larger cell, which wasn't tried, might not hold the electron so. LAK's and HSE06's values are at r²SCAN's structure, and would differ at their own. No second code has repeated a film. Against the largest principal values at ten nuclei, of interstitial Zn in ZnSe, H in CaF₂, muonium in MgO and the radicals ZnH, GaO and InO, HSE06's median miss was 5%, with eight within 30%, which passes our bars of 15% and three quarters. r²SCAN's was 5%, and LAK's 6%. But the only Ga and In among them, in GaO and InO, were 46 and 68% too small in HSE06, 30 and 44% in r²SCAN, and 10 and 12% in LAK. We found no measured coupling of a vacancy, or in a film."], "members": [{"note": "Its form relaxes to another structure in HSE06, and ionises.", "r²SCAN": 466.0, "LAK": 471.0, "HSE06": 472.0}, {"note": "Its form relaxes to another structure in HSE06, and ionises.", "r²SCAN": 598.0, "LAK": 608.0, "HSE06": 621.0}], "agreement": {"all methods": {"on_each_member's_sign": {"agree": 2, "disagree": 0}, "on_each_pair's_order": {"agree": 1, "disagree": 0}}, "LAK against r²SCAN": {"on_each_member's_sign": {"agree": 2, "disagree": 0}, "on_each_pair's_order": {"agree": 1, "disagree": 0}, "mean_difference": 7.5, "mean_absolute_difference_as_percent_of_the_mean_size": 1.4, "mean_absolute_difference_in_changes_between_members_as_percent_of_their_mean_size": 3.8}, "HSE06 against r²SCAN": {"on_each_member's_sign": {"agree": 2, "disagree": 0}, "on_each_pair's_order": {"agree": 1, "disagree": 0}, "mean_difference": 14.5, "mean_absolute_difference_as_percent_of_the_mean_size": 2.7, "mean_absolute_difference_in_changes_between_members_as_percent_of_their_mean_size": 12.9}}}]}